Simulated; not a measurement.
{"formula": "C14H10N2", "space_group": "P2_1/c", "property": "orbital make-up of the electronic states", "method": {"name": "r²SCAN+rVV10, with Löwdin's projections of the states", "program": "our DFT code", "known_error": "In our tests on 61 crystals, our DFT code and VASP agreed within 0.05 eV on a centre and 1 point on a share nine times in ten, but another choice of orbitals often changes a share by 10 to 60% of itself, and typically moves a centre by 0.1 eV, or by 0.3 for an early metal's d and 0.7 for a metal's p."}, "notes": ["Our DFT code projects the states on free atoms' orbitals, made orthogonal by Löwdin's method, and our own script averages over energy, so counts and shares are approximate.", "A shell's centre is the mean energy of the middle 80% of its filled states, over all its element's atoms, and its marks are the means around their 10% and 90% points. Its count includes its share of the bonds, so a formally empty shell has one too.", "Energies are from the valence-band top, and states are counted down to −12 eV. A shell may have gaps between its marks, so its centre is a mean and needn't be a level. Weight in a distant band can pull a mark far out, and the centre too.", "The shares of the highest filled and the lowest empty state are means over any states that are degenerate with them. Those within 0.3 eV can differ, since a flatter band nearby can outweigh that state.", "The rest of the states lies in shells that aren't named, such as most elements' outer s, or in no orbital, as between the atoms.", "The remaining notes are on the crystal's structure and ground state.", "In a crystal of molecules, the gap in r²SCAN+rVV10 was typically 35 to 45% narrower than by G₀W₀ in our tests."], "caution": "Some of these results are doubtful; see the notes after them.", "structure": {"cell": {"a": 10.517, "b": 5.505, "c": 8.071, "beta": 98.69}, "sites": [["C", "4e", 0.0086, 0.1054, 0.0479], ["C", "4e", 0.1326, 0.0988, 0.1462], ["C", "4e", 0.1874, 0.6264, 0.602], ["C", "4e", 0.2051, 0.2514, 0.263], ["C", "4e", 0.3112, 0.6946, 0.672], ["C", "4e", 0.3278, 0.1803, 0.3339], ["C", "4e", 0.3801, 0.5404, 0.7886], ["H", "4e", 0.1192, 0.598, 0.9266], ["H", "4e", 0.1664, 0.0762, 0.796], ["H", "4e", 0.3514, 0.6353, 0.1373], ["H", "4e", 0.384, 0.2015, 0.9247], ["H", "4e", 0.4761, 0.5937, 0.8453], ["N", "4e", 0.1, 0.7485, 0.487]], "relaxed_in": "r²SCAN+rVV10", "starting_structure": "a measured one from the Crystallography Open Database"}, "values": {"filled_shells": {"C 2p": {"electrons_per_atom": 2.7, "centre_eV": -5.29, "lower_mark_eV": -9.7, "upper_mark_eV": -1.4}, "H 1s": {"electrons_per_atom": 0.6, "centre_eV": -6.71, "lower_mark_eV": -10.5, "upper_mark_eV": -3.8}, "N 2p": {"electrons_per_atom": 3.7, "centre_eV": -6.76, "lower_mark_eV": -11.0, "upper_mark_eV": -1.3}}, "shares_within_0.3_eV_of_the_valence_band_top_percent": {"C 2p": 76, "N 2p": 23, "the rest": 1}, "shares_within_0.3_eV_of_the_conduction_band_bottom_percent": {"C 2p": 90, "N 2p": 4, "the rest": 5}, "shares_of_the_highest_filled_state_percent": {"C 2p": 74, "N 2p": 25, "the rest": 1}, "shares_of_the_lowest_empty_state_percent": {"C 2p": 91, "N 2p": 4, "the rest": 5}}, "ground_state": {"method": "r²SCAN+rVV10", "program": "our DFT code", "energy_above_hull_meV_per_atom": 171, "magnetic_order": "none"}, "notes_on_the_results": {"notes": ["What a shell has below the lowest energy that is counted, as in the 2s bands of N, O and F, is left out, so its count can be short. That limit may run through a band here, so the marks and centres of H 1s and N 2p may depend on it.", "The remaining notes are on the crystal's structure and ground state.", "Its volume ends 7% smaller than in the measured structure from which it began. The calculation leaves out thermal and zero-point expansion."]}, "run_times": {"this_property": ["Our DFT code, r²SCAN+rVV10 single point with density of states (52 atoms, 60 k-points, 420-point k-mesh for the density of states): 1.7 min on 16 vCPUs (Intel Xeon)."]}}